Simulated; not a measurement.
{"formula": "Sr2AuGa7", "space_group": "P4mm", "property": "surface energy and work function", "of": {"face": "(1 1 2)", "terminations": ["AuGa, with Sr2Ga4 at 0.63 Å beneath it as cut", "2 Ga, with Sr2Ga4 at 0.61 Å beneath it as cut"]}, "method": {"name": "r²SCAN on a slab", "program": "dft", "known_error": "In our r²SCAN tests, work functions were 0.2 eV too low on average and up to 0.7 (37 faces of 16 crystals), and five elements' mean surface energies within 21% of measurement; compounds' are untested."}, "notes": ["The surface stress is rough: in our test on one face of a metal, it went from 0.8 to 1.9 N/m with the mesh and the thickness.", "The cut breaks 18.0 Sr–Ga (3.33 to 3.54 Å), 12.8 Ga–Ga (2.62 to 3.09 Å), 2.6 Au–Ga (2.63 Å) and 2.6 Sr–Au (3.36 Å) bonds per nm², for the two new faces together.", "The slab's two sides differ, so its energy and stress are their means, and any pair of numbers is in the order of the terminations.", "The slab is bare and stoichiometric. A learned potential (PET-OMat) chose its cut and starting positions, from which r²SCAN relaxed it, with its middle held. A reconstruction may have been missed, and no other thickness was tried.", "The values leave out spin–orbit coupling."], "values": {"mean_surface_energy_J_per_m2": 0.78, "work_function_eV": [3.78, 3.87], "mean_tensile_surface_stress_averaged_over_directions_N_per_m": 1.4, "outer_atoms_move_out_from_slab_middle_A": [{"Au": -0.33, "Ga": -0.04}, {"Ga": -0.08}]}, "structure": {"cell": {"a": 4.364, "c": 11.019}, "sites": [["Sr", "1a", 0, 0, 0], ["Sr", "1b", 0.5, 0.5, 0.5017], ["Au", "1a", 0, 0, 0.3814], ["Ga", "1a", 0, 0, 0.6148], ["Ga", "1b", 0.5, 0.5, 0.113], ["Ga", "1b", 0.5, 0.5, 0.8831], ["Ga", "2c", 0.5, 0, 0.2485], ["Ga", "2c", 0.5, 0, 0.7507]], "relaxed_in": "r²SCAN", "starting_structure": "a guess, made by putting other elements into another crystal's structure, and relaxing or resizing it with learned potentials", "slab": {"atoms": 40, "thickness_A": 10.8, "surface_cell": {"a": 6.17, "b": 12.63, "gamma": 90.0}}}, "ground_state": {"method": "r²SCAN", "program": "dft", "energy_above_hull_meV_per_atom": 1, "magnetic_order": "none"}, "run_times": {"this_property": ["The learned potential PET-OMat, first guess at the structure, which DFT may not use (10 atoms): 8 s on 4 vCPUs (AMD EPYC).", "The learned potential PET-OMat, screening and relaxations of candidate slabs, 3 runs (at most 112 atoms): from 30 s (1 face) to 4.0 min (12 faces) on 16 vCPUs, summing to 5.0 min.", "r²SCAN relaxation in a fixed cell, 4 runs (cell with vacuum): from 14 s (10 atoms, 81 k-points, 5 steps) to 91 s (40 atoms, 18 k-points, 4 steps) on 16 vCPUs (Intel Xeon), summing to 3.7 min.", "r²SCAN single point, 7 runs: from 28 s (10 atoms, 1,014 k-points) to 2.4 min (10 atoms, 1,125 k-points) on 16 vCPUs (Intel Xeon), summing to 7.5 min.", "r²SCAN single point (10 atoms, 169 k-points, cell with vacuum): 39 s on 4 vCPUs (Intel Xeon).", "Together these used 4.4 vCPU-hours.", "These runs were for 4 cuts of its faces together."]}}